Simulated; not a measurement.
{"formula": "NaTa3N5", "space_group": "Cmcm", "property": "relaxed structure and formation energy", "method": {"name": "r²SCAN", "program": "dft", "known_error": "On compounds other than oxides and halides in our tests, it missed measured formation enthalpies by 0.06 eV per atom and volumes by 1.6% on average. Its competing phases and elements may have used any of our builds. Put on one zero, their energies agreed within 0.13 meV per atom in nine of ten, but about one magnetic run in fifty ended in another state."}, "notes": ["The values with spin–orbit coupling rest on a further run, with no atom moved. All the others leave it out.", "The hull is built from a list of measured and predicted phases of these elements, in the same method. Most of those were relaxed by a learned potential and then loosely by DFT, which in a few left the potential's cell as it was.", "In our tests the cohesive energies of 22 transition metals missed by 0.4 eV per atom on average, and a compound carries its elements' errors in proportion.", "The states at the Fermi level are averaged over about 0.1 eV.", "A label such as Ta1 counts that element's sites, in the structure's order.", "The formation energy is relative to bcc Na, bcc Ta and N₂ molecules.", "Our list of phases has no other structure of this formula, so none was compared."], "values": {"formation_energy_eV_per_atom": -1.172, "energy_above_hull_meV_per_atom": 42, "cohesive_energy_eV_per_atom": 6.6, "band_gap_eV": 0.0, "states_at_fermi_level_per_eV_per_atom": 0.26, "unenhanced_sommerfeld_coefficient_mJ_per_K2_per_mol_of_atoms": 0.61, "density_g_per_cm3": 9.98, "volume_Å3_per_atom": 11.76, "magnetic_order": "none", "formation_energy_with_spin_orbit_eV_per_atom": -1.166, "band_gap_with_spin_orbit_eV": 0.0, "states_at_fermi_level_with_spin_orbit_per_eV_per_atom": 0.26, "dimensions_of_bonding": 3, "is_polar": false, "nearest_neighbours_Å": {"Ta–N": 2.0, "Na–N": 2.46}, "neighbours": {"Na": "7 N (4 at 2.46, 2 at 2.51 and 1 at 2.59 Å) [2 more N at 3.21 Å]", "Ta1": "6 N (2 at 2.06, 2 at 2.08 and 2 at 2.14 Å), 3 Na (2 at 2.92 and 1 at 2.98 Å) and 6 Ta (2 at 3.14 and 4 at 3.32 Å)", "Ta2": "6 N at 2.00 to 2.40 Å, 6 Ta at 3.02 to 3.32 Å and 2 Na at 3.21 Å [TaN₆ octahedron, uneven bonds, angles 76 to 104°]", "N1": "4 Ta (2 at 2.06 and 2 at 2.40 Å, the nearest two 154° apart) and 1 Na at 2.59 Å", "N2": "4 Ta (2 at 2.07, 1 at 2.14 and 1 at 2.25 Å) and 1 Na at 2.51 Å", "N3": "3 Ta (1 at 2.00, 1 at 2.04 and 1 at 2.08 Å) and 2 Na at 2.46 Å"}, "lowest_mixture_of_other_formulas": [{"formula": "Ta3N5", "space_group": "Cmcm", "share_of_atoms": 0.444, "formation_energy_eV_per_atom": -1.274, "structure_is_from": "the Materials Project"}, {"formula": "NaTaN2", "space_group": "R-3m", "share_of_atoms": 0.444, "formation_energy_eV_per_atom": -1.116, "structure_is_from": "the Materials Project"}, {"formula": "TaN", "space_group": "P-62m", "share_of_atoms": 0.111, "formation_energy_eV_per_atom": -1.359, "structure_is_from": "the Materials Project"}], "energy_above_that_mixture_meV_per_atom": 42}, "measured": ["Measured at an unlisted temperature: a = 3.995 Å, b = 10.197 Å and c = 10.331 Å (Clarke and DiSalvo, Journal of Solid State Chemistry, 1997; COD 1005042). The relaxed volume is 0.6% larger. In the measured cell, the relaxed fractional coordinates put every atom within 0.26 Å of its measured place.", "Measured: volume 11.69 Å³/atom (diffraction)."], "structure": {"cell": {"a": 4.003, "b": 10.2, "c": 10.366}, "sites": [["Na", "4c", 0, 0.0061, 0.25], ["Ta", "4c", 0, 0.2983, 0.25], ["Ta", "8f", 0, 0.3597, 0.547], ["N", "4c", 0, 0.7525, 0.25], ["N", "8f", 0, 0.1805, 0.0792], ["N", "8f", 0, 0.455, 0.1211]], "relaxed_in": "r²SCAN", "before_relaxation": {"source": "a measured one from the Crystallography Open Database", "space_group": "Cmcm", "cell": {"a": 3.995, "b": 10.197, "c": 10.331}, "sites": [["Na", "4c", 0, 0.001, 0.25], ["Ta", "4c", 0, 0.2996, 0.25], ["Ta", "8f", 0, 0.3616, 0.5523], ["N", "4c", 0, 0.746, 0.25], ["N", "8f", 0, 0.156, 0.076], ["N", "8f", 0, 0.457, 0.129]]}}, "notes_on_the_results": {"notes": ["DFT reaches this structure both by itself and after a learned potential has taken the relaxation's first steps. No distortion of lower symmetry was looked for, except any that an order of spins or orbitals brings, so the crystal may be unstable against one.", "Through its 7 N, Na shares faces with 2 Ta, edges with 2 Na and 5 Ta, and corners with 8 Ta. Through its 6 N, Ta1 shares faces with 2 Na, edges with 1 Na and 6 Ta, and corners with 4 Ta (Ta–N–Ta 154 to 162°). Through its 6 N, Ta2 shares edges with 2 Na and 6 Ta, and corners with 4 Na and 4 Ta (Ta–N–Ta 123 to 162°).", "The relaxed crystal is itself among the listed phases, one from the Materials Project, and the Materials Project or the COD lists a sample in its space group.", "No lower state came from starting with parallel spins.", "Its electrons could fill whole bands, but these overlap the next by at least 1.20 eV."]}, "run_times": {"relaxation_and_ground_state": ["r²SCAN single point, 6 runs (18 atoms): from 6 s (180 k-points, light settings) to 39 s (432 k-points) on 4 vCPUs, summing to 2.0 min.", "r²SCAN relaxation, 2 runs (18 atoms): 34 s (180 k-points, 7 steps) and 45 s (80 k-points, 8 steps) on 4 vCPUs (Intel Xeon).", "r²SCAN single point with band energies (18 atoms, 240 k-points, bands at 193 k-points): 85 s on 4 vCPUs (Intel Xeon Platinum 8488C).", "r²SCAN single point with density of states (18 atoms, 96 k-points, 768-point k-mesh for the density of states): 20 s on 4 vCPUs (AMD EPYC 9R45).", "r²SCAN+SOC single point with density of states (18 atoms, 96 k-points, 768-point k-mesh for the density of states): 25 s on 16 vCPUs (Intel Xeon 6975P-C).", "Together these used 27 vCPU-minutes."]}}